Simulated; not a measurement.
{"formula": "C15H12Br2N2", "space_group": "P-1", "property": "refractive index and optical absorption", "method": {"name": "r²SCAN+rVV10 by independent particles, moved to HSE06's gap, without excitons, local fields, phonons or spin–orbit coupling", "program": "dft", "known_error": "In our tests on three crystals of molecules or rare-gas atoms the refractive index was 6 to 9% too high, partly because their relaxed cells are denser than the measured ones."}, "notes": ["The onsets rest on HSE06's gap, which is too narrow in such crystals, and leave out excitons, which lower a real edge and so take back much of that error, or reverse it. In our two tests, that gap lay 0.3 and 0.4 eV above the measured edge of absorption.", "Coordinates of k are in the reciprocal axes of the conventional cell.", "The remaining notes are on the crystal's structure and ground state.", "In a crystal of molecules, the gap in r²SCAN+rVV10 was typically 35 to 45% narrower than by G₀W₀ in our tests."], "values": {"refractive_index_at_long_wavelengths": 1.81, "electronic_permittivity": 3.28, "refractive_index_at_589_nm": 1.86, "refractive_index_at_589_nm_by_polarisation": {"at 43° from b": 1.81, "at 11° from c": 1.85, "at 43° from a": 1.91}, "birefringence_at_long_wavelengths": 0.085, "birefringence_at_589_nm": 0.094, "abbe_number": 24, "onset_of_direct_absorption_at_1_per_μm_eV": 4.16, "onset_above_band_gap_eV": 0.16, "onset_of_direct_absorption_at_10_per_μm_eV": 4.75, "direct_absorption_at_589_nm_per_μm": 0, "efficiency_of_an_ideal_solar_cell_0.5_μm_thick_by_direct_absorption_percent": 0.0}, "structure": {"cell": {"a": 6.27, "b": 10.218, "c": 10.762, "alpha": 83.15, "beta": 77, "gamma": 81.69}, "sites": [["C", "2i", 0.0161, 0.2392, 0.365], ["C", "2i", 0.0714, 0.466, 0.3233], ["C", "2i", 0.1668, 0.2332, 0.4576], ["C", "2i", 0.185, 0.1226, 0.5454], ["C", "2i", 0.2329, 0.2257, 0.0811], ["C", "2i", 0.2435, 0.3162, 0.1664], ["C", "2i", 0.2995, 0.334, 0.4514], ["C", "2i", 0.3386, 0.1101, 0.6216], ["C", "2i", 0.3763, 0.6674, 0.9376], ["C", "2i", 0.3908, 0.7588, 0.0197], ["C", "2i", 0.415, 0.1871, 0.9878], ["C", "2i", 0.4405, 0.3699, 0.1576], ["C", "2i", 0.4529, 0.3195, 0.5297], ["C", "2i", 0.4596, 0.4599, 0.2555], ["C", "2i", 0.4752, 0.2075, 0.6144], ["H", "2i", 0.045, 0.146, 0.3203], ["H", "2i", 0.0681, 0.5213, 0.5958], ["H", "2i", 0.0667, 0.5535, 0.2548], ["H", "2i", 0.0831, 0.0441, 0.5515], ["H", "2i", 0.0804, 0.1837, 0.0896], ["H", "2i", 0.1571, 0.749, 0.5852], ["H", "2i", 0.222, 0.6286, 0.943], ["H", "2i", 0.3829, 0.5685, 0.7151], ["H", "2i", 0.4065, 0.1151, 0.9235], ["H", "2i", 0.4041, 0.803, 0.326], ["H", "2i", 0.4439, 0.6028, 0.4742], ["H", "2i", 0.4573, 0.5633, 0.2143], ["N", "2i", 0.0535, 0.3484, 0.2635], ["N", "2i", 0.2773, 0.4526, 0.3684], ["Br", "2i", 0.1349, 0.8194, 0.1417], ["Br", "2i", 0.3663, 0.9548, 0.736]], "relaxed_in": "r²SCAN+rVV10", "starting_structure": "a measured one from the Crystallography Open Database"}, "ground_state": {"method": "r²SCAN+rVV10", "program": "dft", "energy_above_hull_meV_per_atom": 298, "magnetic_order": "none"}, "notes_on_the_results": {"notes": ["Every transition is moved up by 0.91 eV, which makes the least direct gap 4.09 eV, as in HSE06. The band gap in HSE06 is 4.00 eV, and without phonons nothing is absorbed between the two.", "The transition across r²SCAN+rVV10's least direct gap, at a point near k = (−0.3, 0.18, 0.01), is weak: its Kane energy 2|p|²/m is 0.02 eV, as a mean over polarisations. The first transition at that point whose mean Kane energy is 1 eV or more lies 1.16 eV higher.", "Some polarisation reaches 1 per μm at 4.14 eV, and at 4.47 eV all of them do, a spread of 0.33 eV. The first polarisation lies at 34° from a and the last at 43° from a, 65° apart.", "Up to 11 eV, the mean ε₂, smoothed by 0.1 eV, has peaks of 3.5 at 5.5 eV, 4.2 at 6.1 eV and 3.0 at 9.7 eV."]}, "run_times": {"this_property": ["HSE06 single point with band energies (62 atoms, 12 k-points, bands at 8 k-points): 25 s on 32 vCPUs (AMD EPYC).", "r²SCAN+rVV10 single point with independent-particle optics (62 atoms, 32 k-points, 252 bands, k·p interpolation between the k-points): 49 s on 16 vCPUs (AMD EPYC).", "r²SCAN+rVV10 single point with independent-particle optics (62 atoms, 32 k-points, 1 k-point for the optics, 89 empty bands): 43 s on 16 vCPUs (Intel Xeon).", "Together these used 38 vCPU-minutes."]}}